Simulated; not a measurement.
{"formula": "CuAlTe2", "space_group": "I-42d", "property": "relaxed structure and ground state", "method": {"name": "MS2", "program": "VASP 6.6.1", "in_general": "The crystal is relaxed with density functional theory in VASP, a plane-wave PAW code, using MS2, a meta-GGA functional, with spin. DFT starts from a learned potential's guess (PET-MAD or PET-OMat) where that lies near the starting structure, and from the starting structure too where the guess goes far. A few collinear magnetic orders are tried wherever a moment survives, and the relaxation keeps the starting symmetry unless such an order lowers it. All this is at 0 K, for perfectly ordered crystals, without zero-point energy, spin–orbit coupling, a Hubbard U or long-range dispersion forces. VASP gives the energies, forces and stresses, and our own optimiser moves the atoms and the cell, with the stress corrected for the finite cutoff. In our tests, runs on one structure settled in states up to 0.17 eV per atom apart, and volumes were up to 8% too small.", "caveats": ["Spin–orbit coupling, which is left out, may narrow this gap. In our tests on 257 tellurides, pooled over methods from PBE and r²SCAN to hybrids and G₀W₀, it took 0.2 eV off the gap in the median, and up to 0.6."]}, "values": {"volume_Å3_per_atom": 26.8, "density_g_per_cm3": 5.36, "formation_energy_eV_per_atom": -0.35, "band_gap_eV": 1.59, "least_direct_gap_eV": 1.59, "magnetic_order": "none"}, "structure": {"cell": {"a": 5.993, "c": 11.939}, "sites": [["Cu", "4a", 0, 0, 0], ["Al", "4b", 0, 0, 0.5], ["Te", "8d", 0.2377, 0.25, 0.125]], "relaxed_in": "MS2", "starting_structure": "a calculated one from the Materials Project", "before_relaxation": {"space_group": "I-42d", "cell": {"a": 6.035, "c": 12.012}, "sites": [["Cu", "4a", 0, 0, 0], ["Al", "4b", 0, 0, 0.5], ["Te", "8d", 0.2416, 0.25, 0.125]]}}, "measured": ["Measured at an unlisted temperature: a = 5.976 Å and c = 11.804 Å (Hahn et al., Zeitschrift für anorganische und allgemeine Chemie 271, 153, 1953; COD 1542203). The relaxed volume is 1.7% larger. Only the cell is compared, since that entry's coordinates are uncertain."], "notes_on_the_results": {"notes": ["Relaxed CuAlTe₂: space group I-42d, 8 atoms in the primitive cell, 26.80 Å³ per atom, 5.36 g/cm³", "Neighbours: Cu has 4 Te at 2.55 Å [CuTe₄ tetrahedron]. Al has 4 Te at 2.63 Å [AlTe₄ tetrahedron]. Te has 2 Cu at 2.55 Å and 2 Al at 2.63 Å.", "Formation energy: −0.350 eV per atom, from fcc Cu (space group Fm-3m), fcc Al (space group Fm-3m) and trigonal Te (space group P3_121).", "Magnetism: no moments survive from a start with parallel spins.", "Band gap (MS2): 1.59 eV, direct, at Γ. Spin–orbit coupling, which is left out, may narrow this gap. In our tests on 257 tellurides, pooled over methods from PBE and r²SCAN to hybrids and G₀W₀, it took 0.2 eV off the gap in the median, and up to 0.6."]}, "run_times": {"this_calculation": ["VASP, MS2 single point, 2 runs (8 atoms): 3.5 min (3×3×3 k-mesh, spin-polarised, light settings) and 3.8 min (5×5×5 k-mesh) on 4 vCPUs (AMD EPYC).", "The learned potential PET-OMat, finite-difference Hessian to precondition DFT's relaxation (8 atoms): 13 s on 4 vCPUs (AMD EPYC).", "VASP, MS2 relaxation (8 atoms, 3×3×3 k-mesh, 3 steps): 5.2 min on 16 vCPUs (AMD EPYC).", "VASP, MS2 single point with band energies (8 atoms, 75 k-points, bands at 79 k-points): 4.4 min on 16 vCPUs (AMD EPYC).", "Together these used 3.1 vCPU-hours."]}}